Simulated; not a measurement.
{"material": "amorphous Si₀.₇Nb₀.₃O₂.₁₅ on monolayer MoS₂", "family": "amorphous insulators on monolayer channels", "design": {"channel": "MoS2", "host": "Si", "guest": "Nb", "share": 0.3, "nitrogen": 0}, "what": "one periodic stack of amorphous Si₀.₇Nb₀.₃O₂.₁₅ and monolayer MoS₂, with two interfaces", "formula": "Mo12Nb12H8O90S24Si28", "method": "A stack is periodic, with one perfect trigonal prismatic sheet of 12 formula units between the two faces of a film of the insulator. The film was melted and quenched alone by the learned potential PET-MAD, with every mass set to 25 u, and four hydrogens on each face, which extra anions balance (two H₂O in an oxide). Restraints kept it within 21 Å, the anions apart, and each hydrogen on an anion near its face. That potential, with D3's dispersion, laid the sheet on the film and set the stack's height. Then r²SCAN+rVV10 relaxed its atoms for up to about eight steps at Γ, and r²SCAN at one other k-point lined up the sheet and the film's middle by the potentials at their atoms. The insulator's edges are medians over 6 cells of the glass alone, which PET-MAD quenched and r²SCAN relaxed. They are from PBE0 with 1/ε∞ of exact exchange, in one snapshot of PET-MAD's zero-point and 300 K vibrations. The sheet is cut from the 2H crystal, as r²SCAN+rVV10 relaxes that. Its edges are the free sheet's in HSE06, each moved as spin–orbit coupling moves r²SCAN's. The code is our DFT code, but for the crystal, the spin–orbit shifts and the glass's ε∞, which are VASP's.", "check_against_measurements": {"summary": "This method failed its check, against 20 barriers for holes by photoemission on MoS₂ and WS₂ of one or more layers. A change of insulator was 1.31 eV off (root mean square), where 0.5 was allowed and predicting no change gives 1.28. The values were 1.0 eV off, and the worst, one each of TiO₂ and ZnO, 2.5 eV. Three changes of channel on silica were 0.95 eV off, against 0.57. Six conduction edges by internal photoemission were from 0.4 eV too low to 1.4 eV too high. These figures are from before hydrogen was tethered to the anions in the melt. The channel's gap, which the barrier for electrons subtracts, is unchecked, as are the density, the permittivity and the bonds.", "properties": {}}, "caveats": ["The barriers rest on the dipoles of the film's faces, which the potential and the assumed amount of hydrogen set, and the standard errors leave that out. The potential feels no long-range field, and nothing keeps a film unpolarised. So a stack's barriers are for the film's middle, between faces whose own can differ by 2 eV. An insulator that is grown on a sheet may meet it quite differently, and its screening of the sheet's gap isn't included.", "A stack has a gap if r²SCAN gives it over 0.3 eV at its one k-point. The others are averaged in, and the mean is unsound if they are the majority.", "By our own rule, a cell is partly crystallised if its cations' strongest Bragg peak is over half a perfect crystal's. Glassy ones have 0.15 to 0.4 of it, and some lie between.", "The hybrid's gaps of these glasses can miss those of real films by about 2 eV either way. Silica's is 9.9 eV against a measured 8.9 (Afanas'ev and Stesmans, 2000).", "The quick quench leaves defects in some films, such as molecules of water, or silicon with under four anions."], "against_photoemission": "This very pair wasn't compared. In the check's SiO₂ on monolayer MoS₂, the insulator's conduction edge over the channel's valence edge is 1.41 eV above one group's measured value. In the check's SiO₂ on multilayer MoS₂, the insulator's conduction edge over the channel's valence edge is 0.97 eV above one group's measured value. This design may miss by another amount.", "this_stack": {"electron_barrier_ev": 1.594, "hole_barrier_ev": 3.879, "r2scan_gap_at_one_k_point_ev": 1.773}, "mean_of_all_stacks": {"electron_barrier_ev": 1.332, "hole_barrier_ev": 4.138, "percent_with_a_gap": 87.5}, "partly_crystallised": false, "strongest_bragg_peak_of_the_cations": 0.217, "closest_pair_across_without_hydrogen": {"atoms": "S–O", "angstrom": 3.05}, "hydrogens_on_no_anion": 0, "oxygens_with_two_or_more_hydrogens": 1, "silicons_with_under_four_anions": 0, "quench_ps": 13.8, "structure_from_learned_potential": {"lattice_angstrom": [[11.0, 0.0, 0.0], [-5.5, 9.526, 0.0], [0.0, 0.0, 28.047]], "sites_fractional": [["Mo", 0.1765, 0.6737, 0.0576], ["S", 0.8428, 0.3401, 0.0026], ["S", 0.8425, 0.3406, 0.1135], ["Mo", 0.3433, 0.0074, 0.0581], ["S", 0.0098, 0.6742, 0.0024], ["S", 0.0111, 0.6734, 0.1132], ["Mo", 0.1762, 0.1737, 0.0585], ["S", 0.843, 0.8405, 0.0035], ["S", 0.8429, 0.8423, 0.113], ["Mo", 0.3423, 0.5073, 0.0585], ["S", 0.0102, 0.1744, 0.0028], ["S", 0.0091, 0.1747, 0.1137], ["Mo", 0.5091, 0.8407, 0.058], ["S", 0.176, 0.5063, 0.0026], ["S", 0.1752, 0.5078, 0.1135], ["Mo", 0.51, 0.3402, 0.0585], ["S", 0.1767, 0.0076, 0.0028], ["S", 0.1769, 0.0071, 0.1138], ["Mo", 0.6754, 0.6733, 0.0583], ["S", 0.3436, 0.3406, 0.0038], ["S", 0.3433, 0.3412, 0.1138], ["Mo", 0.8426, 0.0084, 0.0581], ["S", 0.509, 0.6736, 0.0028], ["S", 0.5091, 0.6748, 0.1137], ["Mo", 0.6756, 0.1738, 0.0581], ["S", 0.3431, 0.8411, 0.0025], ["S", 0.3425, 0.8405, 0.1132], ["Mo", 0.8431, 0.5071, 0.0579], ["S", 0.5094, 0.1742, 0.0028], ["S", 0.5097, 0.1736, 0.1137], ["Mo", 0.0106, 0.8405, 0.0583], ["S", 0.6756, 0.507, 0.0028], ["S", 0.6769, 0.5076, 0.1134], ["Mo", 0.0093, 0.3406, 0.0581], ["S", 0.6758, 0.0073, 0.0026], ["S", 0.6752, 0.0075, 0.1134], ["Si", 0.3406, 0.4286, 0.6118], ["Nb", 0.9257, 0.9999, 0.5098], ["O", 0.4392, 0.1809, 0.5616], ["O", 0.4342, 0.59, 0.377], ["O", 0.6171, 0.8659, 0.3843], ["O", 0.26, 0.4675, 0.24], ["O", 0.7825, 0.5897, 0.444], ["O", 0.8423, 0.8514, 0.8981], ["Nb", 0.6034, 0.5915, 0.7946], ["Si", 0.7925, 0.5886, 0.2469], ["O", 0.3881, 0.9342, 0.6189], ["O", 0.3216, 0.2666, 0.2313], ["O", 0.8089, 0.7676, 0.3782], ["Si", 0.1456, 0.6485, 0.7938], ["O", 0.0554, 0.6923, 0.3405], ["O", 0.1402, 0.5151, 0.8202], ["O", 0.477, 0.9355, 0.7083], ["Si", 0.0932, 0.3679, 0.7919], ["O", 0.7735, 0.2217, 0.5209], ["O", 0.7447, 0.9764, 0.5021], ["O", 0.4301, 0.9849, 0.8532], ["O", 0.8867, 0.85, 0.4672], ["O", 0.3771, 0.1356, 0.6648], ["O", 0.9137, 0.8939, 0.5667], ["O", 0.299, 0.3401, 0.8988], ["O", 0.5143, 0.4061, 0.6824], ["O", 0.1755, 0.9793, 0.6011], ["O", 0.0015, 0.8937, 0.3151], ["O", 0.6552, 0.0387, 0.788], ["Si", 0.9093, 0.3753, 0.5291], ["O", 0.0159, 0.1741, 0.5469], ["O", 0.8699, 0.2158, 0.2531], ["O", 0.954, 0.7575, 0.7373], ["O", 0.8506, 0.0349, 0.8358], ["Si", 0.2718, 0.345, 0.2687], ["O", 0.9045, 0.5442, 0.2658], ["O", 0.3492, 0.1121, 0.4638], ["Nb", 0.9565, 0.2482, 0.3061], ["O", 0.9229, 0.2679, 0.7914], ["Si", 0.067, 0.4677, 0.7043], ["O", 0.2107, 0.8345, 0.4119], ["Si", 0.2111, 0.2221, 0.8593], ["O", 0.6173, 0.694, 0.4471], ["Si", 0.9368, 0.9662, 0.8584], ["O", 0.6787, 0.9149, 0.6677], ["O", 0.1237, 0.5954, 0.6652], ["Nb", 0.0226, 0.6934, 0.6839], ["O", 0.0184, 0.4388, 0.3226], ["O", 0.8061, 0.4626, 0.3521], ["O", 0.6484, 0.4576, 0.2271], ["O", 0.3243, 0.9885, 0.3254], ["O", 0.3041, 0.2314, 0.7385], ["O", 0.4828, 0.0143, 0.3995], ["Nb", 0.5767, 0.994, 0.6424], ["Si", 0.8254, 0.0972, 0.7871], ["O", 0.0564, 0.4012, 0.5077], ["O", 0.5691, 0.2263, 0.3422], ["Si", 0.666, 0.056, 0.5231], ["O", 0.8681, 0.0475, 0.739], ["O", 0.9302, 0.3378, 0.6821], ["O", 0.5664, 0.4447, 0.3776], ["Si", 0.9427, 0.7464, 0.7964], ["O", 0.7546, 0.8925, 0.3059], ["O", 0.2497, 0.3183, 0.4951], ["O", 0.6386, 0.0103, 0.5793], ["Si", 0.6556, 0.3641, 0.3757], ["O", 0.3049, 0.775, 0.7835], ["Si", 0.2853, 0.9812, 0.6431], ["O", 0.1625, 0.287, 0.8166], ["Si", 0.7312, 0.4458, 0.472], ["Si", 0.4871, 0.0575, 0.3441], ["O", 0.406, 0.7452, 0.4433], ["O", 0.5341, 0.6228, 0.8457], ["O", 0.1502, 0.4111, 0.7367], ["O", 0.0618, 0.7155, 0.8188], ["O", 0.2631, 0.2911, 0.6471], ["O", 0.9253, 0.4042, 0.5865], ["O", 0.4414, 0.1145, 0.7696], ["Si", 0.5179, 0.7219, 0.4125], ["Si", 0.3971, 0.2321, 0.7837], ["O", 0.2953, 0.317, 0.3976], ["O", 0.1236, 0.2403, 0.2952], ["O", 0.6027, 0.4045, 0.5085], ["O", 0.9762, 0.7335, 0.623], ["O", 0.3052, 0.1652, 0.8322], ["O", 0.6895, 0.6835, 0.6758], ["O", 0.7583, 0.6633, 0.2909], ["O", 0.1916, 0.8729, 0.6842], ["Si", 0.6896, 0.967, 0.3392], ["O", 0.1459, 0.0263, 0.3954], ["O", 0.9586, 0.9367, 0.661], ["O", 0.8733, 0.6993, 0.2041], ["O", 0.5701, 0.9936, 0.3148], ["O", 0.6647, 0.1795, 0.6579], ["O", 0.6789, 0.3272, 0.43], ["Si", 0.4203, 0.4388, 0.3659], ["O", 0.8701, 0.4778, 0.5012], ["Nb", 0.7985, 0.8706, 0.7045], ["O", 0.2586, 0.8585, 0.5096], ["Si", 0.5447, 0.3504, 0.5616], ["Nb", 0.1456, 0.8924, 0.3551], ["O", 0.9862, 0.901, 0.816], ["O", 0.3906, 0.4079, 0.3099], ["O", 0.5231, 0.0138, 0.496], ["Si", 0.9475, 0.5381, 0.3207], ["O", 0.7902, 0.6245, 0.8125], ["O", 0.1317, 0.0383, 0.5089], ["O", 0.4837, 0.5744, 0.74], ["Nb", 0.3708, 0.8944, 0.4493], ["Si", 0.3608, 0.2645, 0.6841], ["O", 0.0781, 0.0898, 0.8841], ["O", 0.4205, 0.5655, 0.6465], ["O", 0.2239, 0.4267, 0.5774], ["O", 0.6705, 0.3797, 0.5978], ["Si", 0.8319, 0.8054, 0.322], ["Si", 0.1409, 0.3302, 0.5314], ["O", 0.7235, 0.7846, 0.7631], ["Nb", 0.2018, 0.1755, 0.4448], ["Si", 0.7748, 0.7274, 0.4338], ["Nb", 0.2932, 0.0365, 0.5246], ["O", 0.824, 0.1199, 0.3521], ["Si", 0.9997, 0.8893, 0.6117], ["Nb", 0.8044, 0.3694, 0.6387], ["O", 0.4601, 0.4256, 0.5792], ["O", 0.5257, 0.3852, 0.7942], ["O", 0.0483, 0.5736, 0.7452], ["Nb", 0.4645, 0.9588, 0.7708], ["Si", 0.5295, 0.5629, 0.6862], ["O", 0.8395, 0.5176, 0.6776], ["O", 0.0168, 0.127, 0.4518], ["H", 0.5675, 0.4058, 0.2471], ["H", 0.2363, 0.5273, 0.2578], ["H", 0.3199, 0.2859, 0.1979], ["H", 0.8261, 0.7436, 0.1896], ["H", 0.7481, 0.7812, 0.8891], ["H", 0.5136, 0.0379, 0.8721], ["H", 0.3705, 0.4314, 0.8873], ["H", 0.3763, 0.033, 0.8565]]}, "structure_after_r2scan": {"lattice_angstrom": [[11.0, 0.0, 0.0], [-5.5, 9.526, 0.0], [0.0, 0.0, 28.047]], "sites_fractional": [["Mo", 0.2812, 0.723, 0.0527], ["S", 0.9483, 0.3894, 0.9973], ["S", 0.9477, 0.3899, 0.1087], ["Mo", 0.4482, 0.0568, 0.0529], ["S", 0.1146, 0.7233, 0.9971], ["S", 0.1144, 0.7225, 0.1085], ["Mo", 0.2812, 0.2234, 0.053], ["S", 0.9492, 0.8904, 0.9978], ["S", 0.948, 0.8897, 0.1087], ["Mo", 0.4476, 0.5562, 0.0533], ["S", 0.1134, 0.2225, 0.998], ["S", 0.1147, 0.2232, 0.109], ["Mo", 0.6148, 0.8899, 0.0528], ["S", 0.2812, 0.5558, 0.9973], ["S", 0.2811, 0.5571, 0.1088], ["Mo", 0.6148, 0.3898, 0.053], ["S", 0.2812, 0.0569, 0.9972], ["S", 0.2818, 0.0568, 0.1086], ["Mo", 0.7815, 0.7229, 0.0528], ["S", 0.4485, 0.3901, 0.9977], ["S", 0.448, 0.3896, 0.1088], ["Mo", 0.9477, 0.0564, 0.0533], ["S", 0.6139, 0.7223, 0.9975], ["S", 0.615, 0.7233, 0.1086], ["Mo", 0.7814, 0.2229, 0.053], ["S", 0.448, 0.8901, 0.997], ["S", 0.4478, 0.8897, 0.1084], ["Mo", 0.9479, 0.5564, 0.0527], ["S", 0.6151, 0.2234, 0.9973], ["S", 0.6148, 0.2232, 0.1086], ["Mo", 0.115, 0.8898, 0.0531], ["S", 0.7813, 0.5564, 0.9969], ["S", 0.7813, 0.5557, 0.1082], ["Mo", 0.1147, 0.3898, 0.0533], ["S", 0.7819, 0.0564, 0.9972], ["S", 0.7807, 0.0563, 0.1088], ["Si", 0.3146, 0.4193, 0.6126], ["Nb", 0.8975, 0.9879, 0.5108], ["O", 0.41, 0.1728, 0.5628], ["O", 0.4039, 0.5749, 0.3816], ["O", 0.591, 0.8515, 0.3859], ["O", 0.244, 0.4272, 0.2286], ["O", 0.7575, 0.5771, 0.4444], ["O", 0.8011, 0.8358, 0.9], ["Nb", 0.5715, 0.5792, 0.7964], ["Si", 0.7794, 0.5881, 0.2459], ["O", 0.3622, 0.9269, 0.6199], ["O", 0.3186, 0.2377, 0.2424], ["O", 0.7858, 0.7563, 0.3794], ["Si", 0.1152, 0.639, 0.7955], ["O", 0.0261, 0.6757, 0.3406], ["O", 0.1075, 0.5056, 0.8226], ["O", 0.443, 0.926, 0.7094], ["Si", 0.0635, 0.3583, 0.7949], ["O", 0.749, 0.2096, 0.5191], ["O", 0.7145, 0.961, 0.5049], ["O", 0.4072, 0.987, 0.8536], ["O", 0.8626, 0.8375, 0.4689], ["O", 0.3497, 0.1269, 0.6665], ["O", 0.8871, 0.8853, 0.5684], ["O", 0.2695, 0.3137, 0.9032], ["O", 0.4852, 0.3973, 0.6851], ["O", 0.1492, 0.9706, 0.6025], ["O", 0.9779, 0.8839, 0.3166], ["O", 0.6259, 0.0288, 0.7869], ["Si", 0.883, 0.3627, 0.5295], ["O", 0.9888, 0.1639, 0.547], ["O", 0.8333, 0.195, 0.2564], ["O", 0.9243, 0.7472, 0.7382], ["O", 0.8164, 0.023, 0.8373], ["Si", 0.2505, 0.3224, 0.2678], ["O", 0.8729, 0.5228, 0.2665], ["O", 0.3224, 0.0996, 0.4654], ["Nb", 0.9312, 0.2316, 0.3068], ["O", 0.8933, 0.2573, 0.7926], ["Si", 0.0411, 0.4582, 0.7065], ["O", 0.1828, 0.8164, 0.4136], ["Si", 0.1755, 0.2042, 0.8623], ["O", 0.5944, 0.683, 0.4491], ["Si", 0.8981, 0.95, 0.8607], ["O", 0.6492, 0.9047, 0.671], ["O", 0.0977, 0.586, 0.6673], ["Nb", 0.9953, 0.6833, 0.6851], ["O", 0.9892, 0.4208, 0.3236], ["O", 0.7783, 0.4473, 0.354], ["O", 0.6398, 0.4778, 0.2175], ["O", 0.2973, 0.9713, 0.3277], ["O", 0.2703, 0.2191, 0.7396], ["O", 0.4556, 0.9982, 0.402], ["Nb", 0.55, 0.9847, 0.6445], ["Si", 0.7959, 0.0865, 0.7883], ["O", 0.0315, 0.3918, 0.5082], ["O", 0.5401, 0.2104, 0.3443], ["Si", 0.6387, 0.0452, 0.5246], ["O", 0.8424, 0.0369, 0.7409], ["O", 0.9064, 0.3279, 0.6834], ["O", 0.5369, 0.431, 0.3765], ["Si", 0.9092, 0.7332, 0.7973], ["O", 0.7273, 0.8767, 0.3071], ["O", 0.223, 0.3051, 0.4952], ["O", 0.6168, 0.0098, 0.5819], ["Si", 0.6264, 0.3504, 0.3767], ["O", 0.2752, 0.765, 0.7856], ["Si", 0.2589, 0.9726, 0.6446], ["O", 0.1331, 0.2807, 0.8216], ["Si", 0.7042, 0.4341, 0.4731], ["Si", 0.4602, 0.0418, 0.3465], ["O", 0.383, 0.7345, 0.4469], ["O", 0.5123, 0.6233, 0.8471], ["O", 0.1237, 0.4029, 0.74], ["O", 0.0308, 0.7061, 0.8198], ["O", 0.236, 0.2816, 0.6479], ["O", 0.8967, 0.3864, 0.5873], ["O", 0.4104, 0.1049, 0.7709], ["Si", 0.4927, 0.7097, 0.4152], ["Si", 0.36, 0.2176, 0.7857], ["O", 0.2664, 0.2988, 0.3977], ["O", 0.0957, 0.2217, 0.291], ["O", 0.5777, 0.3967, 0.5102], ["O", 0.9497, 0.7242, 0.6242], ["O", 0.2631, 0.1447, 0.8327], ["O", 0.6605, 0.6742, 0.6769], ["O", 0.7384, 0.6508, 0.2921], ["O", 0.1634, 0.8636, 0.6854], ["Si", 0.6654, 0.9533, 0.3409], ["O", 0.1166, 0.0067, 0.3981], ["O", 0.9327, 0.9283, 0.6623], ["O", 0.8819, 0.7138, 0.2103], ["O", 0.5456, 0.9805, 0.3171], ["O", 0.6368, 0.1692, 0.6622], ["O", 0.6475, 0.3145, 0.4315], ["Si", 0.3901, 0.4262, 0.3669], ["O", 0.8429, 0.4659, 0.5026], ["Nb", 0.7724, 0.8599, 0.7065], ["O", 0.2298, 0.8466, 0.5117], ["Si", 0.5192, 0.3413, 0.5631], ["Nb", 0.1175, 0.8739, 0.3564], ["O", 0.9473, 0.8848, 0.8181], ["O", 0.3555, 0.4078, 0.311], ["O", 0.4933, 0.0015, 0.499], ["Si", 0.9176, 0.5197, 0.3213], ["O", 0.7572, 0.6065, 0.8116], ["O", 0.1042, 0.027, 0.5103], ["O", 0.4541, 0.5671, 0.7414], ["Nb", 0.3415, 0.8793, 0.4516], ["Si", 0.3319, 0.2551, 0.6858], ["O", 0.0403, 0.0725, 0.8861], ["O", 0.3909, 0.5552, 0.6479], ["O", 0.199, 0.4155, 0.5772], ["O", 0.6441, 0.3653, 0.599], ["Si", 0.808, 0.7928, 0.323], ["Si", 0.1154, 0.3191, 0.5313], ["O", 0.6952, 0.773, 0.7641], ["Nb", 0.1725, 0.1586, 0.4451], ["Si", 0.751, 0.7159, 0.435], ["Nb", 0.2653, 0.025, 0.5264], ["O", 0.8023, 0.1039, 0.3542], ["Si", 0.9735, 0.8803, 0.6132], ["Nb", 0.7779, 0.3551, 0.6401], ["O", 0.4384, 0.4196, 0.5816], ["O", 0.4842, 0.372, 0.7979], ["O", 0.0194, 0.5642, 0.7465], ["Nb", 0.4342, 0.95, 0.7721], ["Si", 0.5003, 0.5544, 0.6878], ["O", 0.8135, 0.506, 0.6776], ["O", 0.9877, 0.1124, 0.4528], ["H", 0.5561, 0.4059, 0.2324], ["H", 0.2307, 0.5031, 0.2386], ["H", 0.2891, 0.2008, 0.2108], ["H", 0.8434, 0.7616, 0.1928], ["H", 0.7053, 0.7683, 0.8915], ["H", 0.4429, 0.9682, 0.8827], ["H", 0.3424, 0.4064, 0.894], ["H", 0.3426, 0.0199, 0.862]]}, "definitions": "The barrier for holes is the channel's valence edge less the insulator's, and that for electrons is the insulator's conduction edge less the channel's. By our own rule, the glass's valence edge passes over one filled level for every 20 anions, which in oxides usually puts it 0.2 to 0.7 eV under the highest, and with nitrogen can put it further. Its conduction edge passes over up to as many empty levels that are spread over fewer than ten atoms.", "run_times": ["r²SCAN and HSE06 on the channel in our DFT code, 2 runs (3 to 12 atoms): 8 to 30 s each on 16 vCPUs (AMD EPYC, Intel Xeon).", "melt, quench and vibrations of the glass with PET-MAD, 6 runs (107 atoms): 1,964 to 2,079 s each on 4 vCPUs (AMD EPYC).", "r²SCAN relaxation of the glass in our DFT code, 6 runs (107 atoms): 195 to 845 s each on 16 vCPUs (AMD EPYC).", "levels of the glass in our DFT code, once with HSE06 and twice with dielectric-dependent PBE0, 6 runs (107 atoms): 280 to 565 s each on 16 vCPUs (AMD EPYC, Intel Xeon).", "melt and quench of the film with PET-MAD, 16 runs (138 atoms): 1,981 to 4,602 s each on 4 vCPUs (AMD EPYC).", "relaxation of the sheet on the film with PET-MAD and D3, 16 runs (174 atoms): 492 to 724 s each on 4 vCPUs (AMD EPYC).", "r²SCAN+rVV10 relaxation of the stack in our DFT code, 16 runs (174 atoms): 58 to 160 s each on 16 vCPUs (AMD EPYC)."]}